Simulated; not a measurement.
{"formula": "BaZnAlF7", "space_group": "P2_1/c", "property": "relaxed structure and formation energy", "method": {"name": "r²SCAN", "program": "dft", "known_error": "On oxides and halides in our tests, it missed measured formation enthalpies by 0.07 eV per atom and volumes by 1% on average. Its competing phases and elements may have used any of our builds. Put on one zero, their energies agreed within 0.13 meV per atom in nine of ten, but about one magnetic run in fifty ended in another state."}, "notes": ["A learned potential took the relaxation's first steps, and DFT finished it. No distortion of lower symmetry was looked for, except any that an order of spins or orbitals brings, so the crystal may be unstable against one.", "The hull is built from a list of measured and predicted phases of these elements, in the same method. Most of those were relaxed by a learned potential and then loosely by DFT, which in a few left the potential's cell as it was.", "A label such as F1 counts that element's sites, in the structure's order.", "The formation energy is relative to bcc Ba, hcp Zn, fcc Al and F₂ molecules.", "Our list of phases has no other structure of this formula, so none was compared.", "The gap of a halide in r²SCAN is typically 25 to 35% too narrow, by our tests."], "values": {"formation_energy_eV_per_atom": -3.626, "energy_above_hull_meV_per_atom": 0, "cohesive_energy_eV_per_atom": 4.95, "band_gap_eV": 6.51, "gap_is_direct": true, "least_direct_gap_eV": 6.51, "density_g_per_cm3": 4.76, "volume_Å3_per_atom": 12.65, "magnetic_order": "none", "dimensions_of_bonding": 3, "is_polar": false, "nearest_neighbours_Å": {"Al–F": 1.78, "Zn–F": 1.98, "Ba–F": 2.58}, "neighbours": {"Ba": "12 F at 2.58 to 3.08 Å [distorted BaF₁₂ anticuboctahedron; 1 more F at 3.53 Å]", "Zn": "6 F at 1.98 to 2.10 Å [ZnF₆ octahedron, angles 82 to 101°]", "Al": "6 F at 1.78 to 1.84 Å [AlF₆ octahedron, angles 84 to 96°]", "F1 and F2": "1 Al at 1.83 to 1.84 Å, 1 Zn at 2.08 to 2.10 Å (Al–F–Zn 133 to 135°) and 2 Ba at 2.92 to 3.07 Å", "F3": "2 Zn at 1.98 and 2.03 Å (98° apart) and 1 Ba at 2.58 Å", "F4": "1 Al at 1.82 Å and 3 Ba (1 at 2.82, 1 at 2.85 and 1 at 2.86 Å)", "F5 and F7": "1 Al at 1.79 to 1.83 Å, 1 Zn at 1.99 to 2.05 Å (Al–F–Zn 132 to 135°) and 1 Ba at 2.82 to 3.08 Å", "F6": "1 Al at 1.78 Å and 2 Ba at 2.63 and 2.66 Å"}, "shortest_distances_of_other_pairs_Å": {"Zn–Zn": 3.04, "Zn–Al": 3.5, "Ba–Al": 3.56, "Ba–Zn": 3.8}, "lowest_mixture_of_other_formulas": [{"formula": "BaAlF5", "space_group": "P2_12_12_1", "share_of_atoms": 0.7, "formation_energy_eV_per_atom": -4.069, "structure_is_from": "the Materials Project"}, {"formula": "ZnF2", "space_group": "P4_2/mnm", "share_of_atoms": 0.3, "formation_energy_eV_per_atom": -2.591, "structure_is_from": "the Materials Project"}], "energy_above_that_mixture_meV_per_atom": -1}, "structure": {"cell": {"a": 5.306, "b": 10.672, "c": 8.968, "beta": 94.69}, "sites": [["Ba", "4e", 0.2229, 0.1681, 0.0417], ["Zn", "4e", 0.1867, 0.563, 0.1136], ["Al", "4e", 0.3091, 0.6216, 0.7367], ["F", "4e", 0.0223, 0.5263, 0.7287], ["F", "4e", 0.1175, 0.7358, 0.2086], ["F", "4e", 0.1557, 0.0952, 0.4976], ["F", "4e", 0.2894, 0.594, 0.5355], ["F", "4e", 0.3269, 0.6494, 0.9343], ["F", "4e", 0.4117, 0.2106, 0.7802], ["F", "4e", 0.4966, 0.0223, 0.2611]], "relaxed_in": "r²SCAN", "before_relaxation": {"source": "a guess, made by putting other elements into another crystal's structure, and relaxing or resizing it with learned potentials", "space_group": "P2_1/c", "cell": {"a": 5.33, "b": 10.651, "c": 8.957, "beta": 95.02}, "sites": [["Ba", "4e", 0.2233, 0.1668, 0.0402], ["Zn", "4e", 0.1861, 0.5631, 0.1143], ["Al", "4e", 0.3103, 0.6219, 0.7372], ["F", "4e", 0.0258, 0.5252, 0.7285], ["F", "4e", 0.1169, 0.7358, 0.2104], ["F", "4e", 0.1522, 0.096, 0.4994], ["F", "4e", 0.2879, 0.5952, 0.5351], ["F", "4e", 0.331, 0.6472, 0.9354], ["F", "4e", 0.4132, 0.2122, 0.7802], ["F", "4e", 0.4998, 0.0218, 0.2586]]}}, "notes_on_the_results": {"notes": ["Through its 12 F, Ba shares faces with 1 Ba and 2 Al, edges with 3 Ba, 2 Zn and 2 Al, and corners with 2 Ba, 4 Zn and 1 Al. Through its 6 F, Zn shares edges with 2 Ba and 1 Zn, and corners with 4 Ba and 4 Al. Through its 6 F, Al shares faces with 2 Ba, edges with 2 Ba, and corners with 1 Ba and 4 Zn.", "The relaxed crystal is itself among the listed phases, one built by analogy with a form of BaZnGaF₇.", "No moments survive from a start with parallel spins.", "The band gap is direct, at Γ."]}, "run_times": {"relaxation_and_ground_state": ["The learned potential PET-MAD, first guess at the structure, which DFT may not use (40 atoms): 16 s on 4 vCPUs (AMD EPYC).", "r²SCAN single point, 2 runs (40 atoms): 12 s (24 k-points, spin-polarised) and 18 s (84 k-points) on 16 vCPUs (AMD EPYC).", "r²SCAN relaxation (40 atoms, 24 k-points, 5 steps): 15 s on 16 vCPUs (AMD EPYC).", "r²SCAN single point with band energies, 2 runs (40 atoms, 24 k-points): 20 s (bands at 30 k-points) and 21 s (bands at 75 k-points) on 16 vCPUs (AMD EPYC).", "Together these used 24 vCPU-minutes."]}}